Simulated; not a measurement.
{"formula": "Tl2ReO2F4", "space_group": "C2/m", "property": "effective masses", "method": {"name": "r²SCAN+rVV10 without spin–orbit coupling or phonons, as the bare bands' conductivity masses, averaged over each edge's carriers at 300 K", "program": "The DFT code and BoltzTraP2 26.3.1"}, "notes": ["A carrier's mass is the harmonic mean over directions.", "The distance to the next band is the least at one k-point, among the states within 0.1 eV of the edge.", "The masses are averaged over magnetic domains.", "Spin–orbit coupling on its heavy atoms can change the masses markedly.", "The moments are held in their order, which a real crystal may have lost at 300 K. Another order, even of nearly the same energy, can halve or double a heavy mass.", "Values are capped at 50 mₑ. A heavier mass is only rough, and the interpolation's noise can make it far too light.", "The remaining notes are on the crystal's structure and ground state.", "Without a U, the gap in r²SCAN+rVV10 of a compound with moments on an open d shell can be several times too narrow.", "With spin–orbit coupling a gap in r²SCAN+rVV10 is usually too narrow, so it needn't be nearer the real one than the gap without.", "The magnetic orders were compared without spin–orbit coupling, which is strong on Re, and can change which is lowest.", "r²SCAN+rVV10 can choose the wrong magnetic order, or give one to a crystal that really has none."], "caution": "Some of these results are doubtful; see the notes after them.", "structure": {"cell": {"a": 10.273, "b": 5.914, "c": 4.706, "beta": 92.17}, "sites": [["Tl", "4i", 0.3264, 0, 0.689], ["Re", "2a", 0, 0, 0], ["O", "4i", 0.145, 0, 0.217], ["F", "8j", 0.0736, 0.2398, 0.7721]], "relaxed_in": "r²SCAN+rVV10", "starting_structure": "a calculated one, made by putting other elements into a structure from the Materials Project or the Crystallography Open Database and relaxing it with the learned potential PET-OMat"}, "values": {"electron_mass_mₑ": "over 50", "electron_masses_by_direction_mₑ": {"at 21° from the normal to the ab plane": "over 50", "at 3° from [10−1]": "over 50", "along b": "over 50"}, "electron_density_of_states_mass_mₑ": 19, "effective_density_of_conduction_states_at_300_K_per_cm3": 2.1e+21, "distance_to_the_next_conduction_band_of_its_spin_eV": 0.14, "hole_mass_mₑ": 30, "hole_masses_by_direction_mₑ": {"at 7° from a": 20, "along b": 39, "at 7° from the normal to the ab plane": 44}, "hole_density_of_states_mass_mₑ": 14, "effective_density_of_valence_states_at_300_K_per_cm3": 1.3e+21, "distance_to_the_next_valence_band_of_its_spin_eV": 0.8}, "ground_state": {"method": "r²SCAN+rVV10", "program": "dft", "energy_above_hull_meV_per_atom": 28, "magnetic_order": "antiferromagnetic"}, "notes_on_the_results": {"notes": ["Electrons: 52 mₑ at 21° from the normal to the ab plane, 76 at 3° from [10−1] and 140 along b, with a harmonic mean of 76. Their density-of-states mass, with all bands and valleys, is 19.1 mₑ. At the edge's own wavevector, the next band of its spin lies 0.14 eV higher. Among the states within 0.1 eV of the edge, that vertical distance is no smaller.", "The gap of these bands, 1.83 eV, is well under HSE06's, 3.22, so their edges may be other states than the real ones, or have other shapes.", "The magnetic cell is twice as large as the crystal's primitive cell. That folds the bands, so the next band can be the same one, brought from another wavevector.", "The remaining notes are on the crystal's structure and ground state.", "The crystal's strongest bonds, judged by their lengths, formed layers before its relaxation, and now form a three-dimensional network."], "on_the_method": {"known_error": "We have no test on magnets or on bands as narrow as its electrons' and holes', whose masses depend strongly on the functional, and whose real carriers often hop as small polarons."}}, "run_times": {"this_property": ["r²SCAN+rVV10 single point with band energies, 5 runs (18 atoms, 128 k-points, spin-polarised): from 17 s (bands at 20 k-points) to 79 s (bands at 320 k-points) on 16 vCPUs, summing to 4.4 min.", "BoltzTraP2, band interpolation and Boltzmann transport (18 atoms, 8 bands, 299 irreducible k-points): 6 s on 4 vCPUs (Intel Xeon).", "Together these used 71 vCPU-minutes."]}}